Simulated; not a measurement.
{"formula": "Sr2Mg3F10", "space_group": "C2/m", "property": "relaxed structure and formation energy", "method": {"name": "r²SCAN", "program": "dft", "known_error": "On oxides and halides in our tests, it missed measured formation enthalpies by 0.07 eV per atom and volumes by 1% on average. Its competing phases and elements may have used any of our builds. Put on one zero, their energies agreed within 0.13 meV per atom in nine of ten, but about one magnetic run in fifty ended in another state."}, "notes": ["A learned potential took the relaxation's first steps, and DFT finished it. No distortion of lower symmetry was looked for, except any that an order of spins or orbitals brings, so the crystal may be unstable against one.", "The hull is built from a list of measured and predicted phases of these elements, in the same method. Most of those were relaxed by a learned potential and then loosely by DFT, which in a few left the potential's cell as it was.", "A label such as Sr1 counts that element's sites, in the structure's order.", "The formation energy is relative to fcc Sr (ferromagnetic in r²SCAN, unlike the real metal; the moments lower that metal by about 8 meV per Sr atom), hcp Mg and F₂ molecules.", "Our list of phases has no other structure of this formula, so none was compared.", "The gap of a halide in r²SCAN is typically 25 to 35% too narrow, by our tests."], "structure": {"cell": {"a": 18.021, "b": 5.809, "c": 7.476, "beta": 111.17}, "sites": [["Sr", "4i", 0.114, 0, 0.7144], ["Sr", "4i", 0.2196, 0, 0.3238], ["Mg", "4g", 0, 0.2428, 0], ["Mg", "4i", 0.3217, 0, 0.9764], ["Mg", "4i", 0.4248, 0, 0.5429], ["F", "4e", 0.25, 0.25, 0], ["F", "4h", 0, 0.2692, 0.5], ["F", "4i", 0.0105, 0, 0.188], ["F", "4i", 0.2597, 0, 0.707], ["F", "4i", 0.3666, 0, 0.256], ["F", "4i", 0.4808, 0, 0.8173], ["F", "8j", 0.1141, 0.2358, 0.0387], ["F", "8j", 0.1505, 0.256, 0.4734]], "relaxed_in": "r²SCAN", "before_relaxation": {"source": "a calculated one from the Alexandria database", "space_group": "C2/m", "cell": {"a": 18.24, "b": 5.919, "c": 7.607, "beta": 111.08}, "sites": [["Sr", "4i", 0.1137, 0, 0.7127], ["Sr", "4i", 0.2179, 0, 0.324], ["Mg", "4g", 0, 0.243, 0], ["Mg", "4i", 0.3215, 0, 0.9779], ["Mg", "4i", 0.4244, 0, 0.5431], ["F", "4e", 0.25, 0.25, 0], ["F", "4h", 0, 0.2703, 0.5], ["F", "4i", 0.0094, 0, 0.1859], ["F", "4i", 0.2578, 0, 0.7104], ["F", "4i", 0.3659, 0, 0.2566], ["F", "4i", 0.4802, 0, 0.8174], ["F", "8j", 0.1144, 0.2372, 0.0395], ["F", "8j", 0.1512, 0.2569, 0.4736]]}}, "values": {"formation_energy_eV_per_atom": -3.959, "energy_above_hull_meV_per_atom": 38, "cohesive_energy_eV_per_atom": 5.13, "band_gap_eV": 7.91, "gap_is_direct": true, "least_direct_gap_eV": 7.91, "density_g_per_cm3": 3.99, "volume_Å3_per_atom": 12.16, "magnetic_order": "none", "dimensions_of_bonding": 3, "is_polar": false, "nearest_neighbours_Å": {"Mg–F": 1.92, "Sr–F": 2.45}, "neighbours": {"Sr1 and Sr2": "12 F at 2.45 to 3.04 Å [more F from 3.53 Å]", "Mg1, Mg2 and Mg3": "6 F at 1.92 to 2.02 Å [MgF₆ octahedron, angles 81 to 104°]", "F1": "2 Mg at 1.99 Å (180° apart) and 4 Sr (2 at 2.98 and 2 at 3.04 Å)", "F2": "2 Mg at 2.01 Å (96° apart) and 2 Sr at 2.62 Å", "F3": "2 Mg at 1.95 Å (93° apart) and 1 Sr at 2.60 Å", "F4": "1 Mg at 1.92 Å and 4 Sr (1 at 2.65, 1 at 2.69 and 2 at 2.95 Å)", "F5": "2 Mg at 1.95 and 2.02 Å (174° apart) and 3 Sr (1 at 2.87 and 2 at 2.92 Å)", "F6": "3 Mg (1 at 1.93 and 2 at 1.97 Å)", "F7": "2 Mg at 1.95 and 1.97 Å (126° apart) and 2 Sr at 2.67 and 2.78 Å", "F8": "1 Mg at 1.94 Å and 3 Sr (1 at 2.45, 1 at 2.60 and 1 at 2.69 Å)"}, "shortest_distances_of_other_pairs_Å": {"Mg–Mg": 2.82, "Sr–Mg": 3.41, "Sr–Sr": 3.81}, "lowest_mixture_of_other_formulas": [{"formula": "MgF2", "space_group": "P4_2/mnm", "share_of_atoms": 0.6, "formation_energy_eV_per_atom": -3.835, "structure_is_from": "the Materials Project"}, {"formula": "SrF2", "space_group": "Fm-3m", "share_of_atoms": 0.4, "formation_energy_eV_per_atom": -4.24, "structure_is_from": "the Materials Project"}], "energy_above_that_mixture_meV_per_atom": 38}, "notes_on_the_results": {"notes": ["Through its 12 F, Sr1 shares faces with 4 Sr and 5 Mg, edges with 1 Sr and 2 Mg, and corners with 4 Sr and 2 Mg. Through its 12 F, Sr2 shares faces with 6 Sr and 4 Mg, and corners with 4 Sr and 5 Mg. Through its 6 F, Mg1 shares edges with 2 Sr and 2 Mg, and corners with 2 Sr and 4 Mg (Mg–F–Mg 126 to 129°). Through its 6 F, Mg2 shares faces with 6 Sr, and corners with 1 Sr and 5 Mg (Mg–F–Mg 126 to 180°). Through its 6 F, Mg3 shares faces with 3 Sr, an edge with 1 Mg, and corners with 4 Sr and 3 Mg (Mg–F–Mg 129 to 174°).", "No moments survive from a start with parallel spins.", "The band gap is direct, at Γ. The valence bands are as high at the zone-boundary point k = (1, 0, 0), to within 0.01 eV. Here k is in the reciprocal axes of the conventional cell."]}, "run_times": {"relaxation_and_ground_state": ["The learned potential PET-MAD, first guess at the structure, which DFT may not use (30 atoms): 16 s on 4 vCPUs (AMD EPYC).", "r²SCAN single point, 2 runs (30 atoms): 12 s (36 k-points, spin-polarised) and 12 s (120 k-points) on 16 vCPUs (AMD EPYC).", "r²SCAN relaxation (30 atoms, 36 k-points, 5 steps): 16 s on 16 vCPUs (Intel Xeon).", "r²SCAN single point with band energies, 2 runs (30 atoms, 36 k-points): 9 s (bands at 22 k-points) and 16 s (bands at 78 k-points) on 16 vCPUs (AMD EPYC).", "Together these used 18 vCPU-minutes."]}}